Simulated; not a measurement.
{"formula": "Mg4Au3Ga", "space_group": "P4/mmm", "property": "optical response and colour of a metal", "method": {"name": "r²SCAN", "program": "dft", "known_error": "In our tests on 21 metals, its reflectance near 633 nm missed the measured one by 4 percentage points in the median, but by 19 to 28 in copper, TiN and AuAl₂, and in an earlier test by 38 in VN."}, "notes": ["The spectrum is that of independent particles, without local fields or spin–orbit coupling. The free electrons' damping isn't calculated, but taken as 0.1 eV. The transitions between bands are smeared by 0.1 eV, and their lifetimes, which would smooth peaks and dips, are left out.", "A reflectance is a flat surface's at normal incidence, and the colour is that of its mirror reflection in daylight. They and ε are means over polarisations. The film is free-standing and has that mean ε, and the sunlight is AM1.5G. The sphere is far smaller than the wavelength, and a value for a range is a mean over photon energy.", "r²SCAN puts the filled d bands of Au too high, so any transitions from them begin too low, in a true metal by some tenths of an eV.", "The lowest plasmon is taken as the first energy at which ε₁ rises through zero with an ε₂ under 2, or under 5 if that zero is sharp. The strongest peak of energy loss can lie far higher. Over 8 eV ε₁ often grazes zero, so the plasmon can be many eV wide, and another zero could have counted. Its energy hasn't been tested against measurement."], "structure": {"cell": {"a": 3.296, "c": 13.082}, "sites": [["Mg", "2g", 0, 0, 0.1232], ["Mg", "2g", 0, 0, 0.3674], ["Au", "1c", 0.5, 0.5, 0], ["Au", "2h", 0.5, 0.5, 0.2484], ["Ga", "1d", 0.5, 0.5, 0.5]], "relaxed_in": "r²SCAN", "starting_structure": "a calculated one from the Alexandria database"}, "values": {"unscreened_plasma_energy_of_free_electrons_eV": 8.39, "least_unscreened_plasma_energy_over_polarisations_eV": 8.04, "polarisation_of_plasmon_and_onset": "none, as they are those of the mean ε", "lowest_plasmon_eV": 9.35, "interband_onset_eV": null, "reflectance_percent": {"450 nm": 82, "550 nm": 88, "633 nm": 88, "650 nm": 89}, "permittivity_at_633_nm": {"ε1": -29, "ε2": 11}, "interband_ε2": {"0.5 eV": 67, "0.75 eV": 39, "1 eV": 46, "1.25 eV": 34, "1.5 eV": 25, "2 eV": 9.4, "3 eV": 4.2, "5 eV": 2.5}, "plasmonic_quality_−ε1/ε2_at_633_nm": 2.7, "colour_CIELAB": {"L*": 95, "a*": -2, "b*": 4, "C*": 4}, "sunlight_absorbed_by_an_opaque_piece_percent": 13, "daylight_through_a_10_nm_film_percent": 25, "width_of_hyperbolic_range_eV": 0.0, "absorption_of_a_small_sphere_in_water_um2_per_um3": {"400 to 700 nm": 9.1, "700 to 1350 nm": 1.4}, "mean_interband_ε2_from_800_to_2500_nm": 40}, "ground_state": {"method": "r²SCAN", "program": "dft", "energy_above_hull_meV_per_atom": 24, "magnetic_order": "none"}, "notes_on_the_results": {"notes": ["The free electrons' plasma energy is 8.39 eV (8.6 across c and 8.0 along c). With the transitions between bands, the lowest plasmon lies at 9.35 eV, where the mean ε₁ rises through zero and ε₂, with the free electrons' part, is 1.6.", "The mean ε₂ of the transitions between bands is already over 1 at 0.3 eV, the lowest energy that is looked at, so no onset is given. A clear window, in which it stays under 1 just above the plasmon, is looked for only where the plasmon lies under 5 eV.", "At 633 nm, depending on the polarisation, it reflects 89% across c and 87% along c, a contrast of 3 points by the unrounded values.", "Between 0.5 and 5 eV, a small sphere of it in water absorbs with its most prominent peak at 4.70 eV, where its cross-section for each volume is 192 μm² per μm³ and ε is −2.8 + 2.4i for the polarisation that absorbs most. The sphere's plasmon needs ε₁ near −3.5 and a small ε₂."]}, "run_times": {"this_property": ["r²SCAN single point with independent-particle optics (8 atoms, 400 k-points, 100 bands, k·p interpolation between the k-points): 66 s on 4 vCPUs (AMD EPYC)."]}}